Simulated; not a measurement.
{"formula": "YbRh6As4", "space_group": "P-6m2", "property": "optical response and colour of a metal", "method": {"name": "r²SCAN", "program": "dft", "known_error": "In our tests on 21 metals, its reflectance near 633 nm missed the measured one by 4 percentage points in the median, but by 19 to 28 in copper, TiN and AuAl₂, and in an earlier test by 38 in VN."}, "notes": ["The spectrum is that of independent particles, without local fields or spin–orbit coupling. The free electrons' damping isn't calculated, but taken as 0.1 eV. The transitions between bands are smeared by 0.1 eV, and their lifetimes, which would smooth peaks and dips, are left out.", "A reflectance is a flat surface's at normal incidence, and the colour is that of its mirror reflection in daylight. They and ε are means over polarisations. The film is free-standing and has that mean ε, and the sunlight is AM1.5G. The sphere is far smaller than the wavelength, and a value for a range is a mean over photon energy.", "These are the figures of the magnetic order that is given, and can change much with that order. The plasma energy and colour can be far off if the moments are false. Correlation, which makes the electrons of a narrow f band heavier, is left out, so the real plasma energies are probably lower. r²SCAN misplaces the f levels of Yb, so the transitions from or to them are unreliable.", "The lowest plasmon is taken as the first energy at which ε₁ rises through zero with an ε₂ under 2, or under 5 if that zero is sharp. The strongest peak of energy loss can lie far higher. Over 8 eV ε₁ often grazes zero, so the plasmon can be many eV wide, and another zero could have counted. Its energy hasn't been tested against measurement.", "The remaining notes are on the crystal's structure and ground state.", "r²SCAN binds trivalent Yb too weakly, by about 0.6 eV for each Yb atom beyond its usual error, and divalent YbCl₂ by 0.4, in our tests against measurement. It also puts Yb's filled 4f levels too high, which narrows the gap of a compound of divalent Yb or closes it."], "caution": "The crystal's structure or ground state is in some doubt; see the notes after the results.", "structure": {"cell": {"a": 7.221, "c": 3.773}, "sites": [["Yb", "1a", 0, 0, 0], ["Rh", "3j", 0.5344, 0.4656, 0], ["Rh", "3k", 0.1992, 0.8008, 0.5], ["As", "1c", "1/3", "2/3", 0], ["As", "3k", 0.8122, 0.1878, 0.5]], "relaxed_in": "r²SCAN", "starting_structure": "a measured one from the Crystallography Open Database"}, "values": {"unscreened_plasma_energy_of_free_electrons_eV": 2.59, "polarisation_of_plasmon_and_onset": "none, as they are those of the mean ε", "lowest_plasmon_eV": 20.88, "interband_onset_eV": null, "reflectance_percent": {"450 nm": 51, "550 nm": 51, "633 nm": 50, "650 nm": 50}, "permittivity_at_633_nm": {"ε1": 6.5, "ε2": 20}, "interband_ε2": {"0.5 eV": 60, "0.75 eV": 31, "1 eV": 24, "1.25 eV": 23, "1.5 eV": 21, "2 eV": 20, "3 eV": 14, "5 eV": 8.4}, "colour_CIELAB": {"L*": 76, "a*": -1, "b*": 0, "C*": 1}, "sunlight_absorbed_by_an_opaque_piece_percent": 47, "daylight_through_a_10_nm_film_percent": 22, "width_of_hyperbolic_range_eV": 0.0, "absorption_of_a_small_sphere_in_water_um2_per_um3": {"400 to 700 nm": 13, "700 to 1350 nm": 5.1}, "mean_interband_ε2_from_800_to_2500_nm": 29}, "ground_state": {"method": "r²SCAN", "program": "dft", "energy_above_hull_meV_per_atom": 0, "magnetic_order": "ferromagnetic", "kind_of_order_is_decided_in_this_method": false}, "notes_on_the_results": {"notes": ["The DFT code found the electrons' ground state again for the spectrum, with its own PAW datasets, at the structure that an earlier build had relaxed. Its warning of lost_moment is only that some moments ended smaller than they began. We checked that they keep the ground state's order, and roughly its sizes. The spectrum's ε₁ includes, at each photon energy, the part from the empty bands above those that are summed, and from the atoms' cores where their datasets allow that.", "The mean ε₁ first rises through zero at 0.83 eV, but with an ε₂ of 29 that is too damped to count as a plasmon. The lowest zero that is sharp, or has little loss, is the plasmon at 20.88 eV.", "The mean ε₂ of the transitions between bands is already over 1 at 0.3 eV, the lowest energy that is looked at, so no onset is given. A clear window, in which it stays under 1 just above the plasmon, is looked for only where the plasmon lies under 5 eV.", "At 633 nm, depending on the polarisation, it reflects 51% across c and 48% along c, a contrast of 3 points.", "The absorption of a small sphere of it in water has no strong, clear peak between 0.5 and 5 eV, but rises to 52 μm² per μm³ by 5 eV. The sphere's plasmon needs ε₁ near −3.5 and a small ε₂.", "From 3.25 eV to 3.72 eV, ε₁ is negative for one polarisation and positive for another, and that is the widest of several such stretches. But to count as hyperbolic it has to be larger in size than ε₂ in both, and no such range is 0.05 eV wide. Within that stretch it comes nearest at 3.40 eV, where ε is −0.53 + 13i across c and 2.6 + 11i along c.", "The remaining notes are on the crystal's structure and ground state.", "The magnetic order is undecided, since the lowest states are too close to rank with confidence. DFT often gives a metal weak moments that the real one lacks, so this one's may not be real."]}, "run_times": {"this_property": ["r²SCAN single point with independent-particle optics (11 atoms, 637 k-points, 89 empty bands, k·p interpolation between the k-points, spin-polarised): 65 s on 16 vCPUs (Intel Xeon)."]}}